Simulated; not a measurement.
{"formula": "Ca11GaSb9", "space_group": "Iba2", "property": "effective masses", "method": {"name": "r²SCAN+rVV10 without spin–orbit coupling or phonons, as the bare bands' conductivity masses, averaged over each edge's carriers at 300 K", "program": "The DFT code and BoltzTraP2 26.3.1", "known_error": "In our tests against HSE06 with spin–orbit coupling, r²SCAN's mean masses were 8% off for the electrons of 12 semiconductors and 13% off for the holes of nine, which were mostly too light."}, "notes": ["A carrier's mass is the harmonic mean over directions.", "The distance to the next band is the least at one k-point, among the states within 0.1 eV of the edge.", "Spin–orbit coupling on its heavy atoms can change the masses markedly.", "Coordinates of k are in the reciprocal axes of the conventional cell.", "The remaining notes are on the crystal's structure and ground state.", "Without spin–orbit coupling, a narrow gap in r²SCAN+rVV10 of a compound of Sb, Te, Hg or Tl can be too wide as well as too narrow.", "With spin–orbit coupling a gap in r²SCAN+rVV10 is usually too narrow, so it needn't be nearer the real one than the gap without."], "caution": "Some of these results are doubtful; see the notes after them.", "structure": {"cell": {"a": 11.781, "b": 12.422, "c": 16.697}, "sites": [["Ca", "4a", 0, 0, 0], ["Ca", "8c", 0.0719, 0.2764, 0.0204], ["Ca", "8c", 0.0911, 0.2729, 0.3386], ["Ca", "8c", 0.1587, 0.1725, 0.6801], ["Ca", "8c", 0.1831, 0.4417, 0.8079], ["Ca", "8c", 0.183, 0.4474, 0.5517], ["Ga", "4a", 0, 0, 0.2846], ["Sb", "4b", 0, 0.5, 0.4284], ["Sb", "8c", 0.0356, 0.3905, 0.1822], ["Sb", "8c", 0.1307, 0.114, 0.177], ["Sb", "8c", 0.1445, 0.1367, 0.8674], ["Sb", "8c", 0.1773, 0.1784, 0.4978]], "relaxed_in": "r²SCAN+rVV10", "starting_structure": "a calculated one from the Materials Project"}, "values": {"electron_mass_mₑ": 1.9, "electron_masses_by_direction_mₑ": {"along b": 1.5, "along c": 1.7, "along a": 3.2}, "electron_density_of_states_mass_mₑ": 5.3, "effective_density_of_conduction_states_at_300_K_per_cm3": 3.1e+20, "conduction_bottom_at": "near k = (0.5, 0.5, 0.22)", "distance_to_the_next_conduction_band_eV": 0.0, "hole_mass_mₑ": 0.49, "hole_masses_by_direction_mₑ": {"along b": 0.36, "along c": 0.59, "along a": 0.62}, "hole_density_of_states_mass_mₑ": 1.5, "effective_density_of_valence_states_at_300_K_per_cm3": 4.7e+19, "valence_top_at": "Γ", "distance_to_the_next_valence_band_eV": 0.0}, "ground_state": {"method": "r²SCAN+rVV10", "program": "dft", "energy_above_hull_meV_per_atom": 0, "magnetic_order": "none"}, "notes_on_the_results": {"notes": ["HSE06 puts the conduction bottom at zone-boundary point k = (0.5, 0.5, 0), so the electrons' masses may differ from these.", "HSE06 puts the valence top at zone-boundary point k = (0.5, 0.5, 0), so the holes' masses may differ from these.", "The remaining notes are on the crystal's structure and ground state.", "The ground state's band edges weren't searched for again with spin–orbit coupling, so its gap with that may be too wide."]}, "run_times": {"this_property": ["r²SCAN+rVV10 single point with band energies, 7 runs (42 atoms, 2×2×2 k-mesh): from 26 s (bands at 2 k-points) to 19 min (bands at 264 k-points) on 16 vCPUs (Intel Xeon), summing to 75 min.", "BoltzTraP2, band interpolation and Boltzmann transport (42 atoms, 9 bands, 587 irreducible k-points): 7 s on 4 vCPUs (AMD EPYC).", "Together these used 20 vCPU-hours."]}}